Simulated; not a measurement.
{"formula": "B4C", "space_group": "R-3m", "property": "core-level binding energy in X-ray photoemission", "of": {"line": "B 1s"}, "method": {"name": "HSE06 without the valence electrons' spin–orbit coupling, with a core electron taken out of one atom in a supercell of 120 atoms, and the valence electrons relaxed (ΔSCF)", "program": "dft", "known_error": "In our tests without moments, this calculation in HSE06 missed 25 measured lines of B to Ti by 0.45 eV on average, mostly on the low side."}, "notes": ["The hole leaves the supercell charged. The DFT code adds 0.28 eV for its periodic images, with the electrons' permittivity of 7.3 to 8.9 that it gives in r²SCAN.", "Counted from the valence band's top, an energy tells as much of that top as of the atom's charge, and a spectrum that is counted from the Fermi level would lie higher.", "The sites of B are numbered as the structure lists them, and a value without a site is the mean over its atoms.", "The energies are the calculation's own, with no measured line to set their scale. In the supercell, the DFT code's search for a lower state of the electrons was off. Satellites, vibrations and surfaces are left out.", "The remaining notes are on the crystal's structure and ground state.", "A real form can lie above another if it is made at high pressure or temperature. DFT can also misrank two forms, as r²SCAN puts rutile above anatase, and hcp Co above bcc.", "The gap in r²SCAN is typically 20 to 30% too narrow, by our tests."], "values": {"binding_energy_from_the_valence_band_top_eV": 186.29, "binding_energy_from_the_valence_band_top_by_site_eV": {"B1": 185.89, "B2": 186.69}, "counted_from": "the valence band's top"}, "structure": {"cell": {"a": 5.632, "c": 12.076}, "sites": [["B", "18h", 0.1079, 0.8921, 0.3861], ["B", "18h", 0.166, 0.834, 0.1404], ["C", "3a", 0, 0, 0], ["C", "6c", 0, 0, 0.1098]], "relaxed_in": "r²SCAN", "starting_structure": "a calculated one from the Alexandria database"}, "ground_state": {"method": "r²SCAN", "program": "dft", "energy_above_hull_meV_per_atom": 78, "magnetic_order": "none"}, "notes_on_the_results": {"notes": ["The same calculation in plain r²SCAN gives a mean of 187.11 eV. Part of that difference is the core's own, and alike in all of the element's crystals.", "The remaining notes are on the crystal's structure and ground state.", "The crystal lies 78 meV per atom above another structure of this formula, one from the Materials Project in space group Cm."]}, "run_times": {"this_property": ["HSE06 single point (15 atoms, 4×4×4 k-mesh): 6 s on 16 vCPUs (AMD EPYC).", "r²SCAN DFPT permittivity and Born charges with their ground state (15 atoms, 175 k-points, further k-points of its own for the field's response): 9 s on 16 vCPUs (AMD EPYC).", "pydefect, image-charge correction: 2 s on 4 vCPUs (AMD EPYC).", "HSE06 ΔSCF core-level binding energy from a ground state and a spin-polarised core-hole run, 2 runs (120 atoms, 2×2×2 k-mesh): 15 min each on 32 vCPUs (AMD EPYC).", "r²SCAN single point (15 atoms, 4×4×4 k-mesh): 5 s on 4 vCPUs (AMD EPYC).", "r²SCAN ΔSCF core-level binding energy from a ground state and a spin-polarised core-hole run, 2 runs (120 atoms, 2×2×2 k-mesh): 77 to 85 s each on 16 vCPUs (AMD EPYC).", "Together these used 17 vCPU-hours."]}}